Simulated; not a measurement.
{"formula": "ZrSiSb", "space_group": "P4/nmm", "property": "optical response and colour of a metal", "method": {"name": "r²SCAN", "program": "dft", "known_error": "In our tests on 21 metals, its reflectance near 633 nm missed the measured one by 4 percentage points in the median, but by 19 to 28 in copper, TiN and AuAl₂, and in an earlier test by 38 in VN."}, "notes": ["The spectrum is that of independent particles, without local fields or spin–orbit coupling. The free electrons' damping isn't calculated, but taken as 0.1 eV. The transitions between bands are smeared by 0.1 eV, and their lifetimes, which would smooth peaks and dips, are left out.", "A reflectance is a flat surface's at normal incidence, and the colour is that of its mirror reflection in daylight. They and ε are means over polarisations. The film is free-standing and has that mean ε, and the sunlight is AM1.5G. The sphere is far smaller than the wavelength, and a value for a range is a mean over photon energy. The dip is the lowest clear local minimum from 390 to 750 nm, and its place is only rough.", "The lowest plasmon is taken as the first energy at which ε₁ rises through zero with an ε₂ under 2, or under 5 if that zero is sharp. The strongest peak of energy loss can lie far higher. Over 8 eV ε₁ often grazes zero, so the plasmon can be many eV wide, and another zero could have counted. Its energy hasn't been tested against measurement."], "structure": {"origin_choice": 2, "cell": {"a": 3.749, "c": 8.699}, "sites": [["Zr", "2c", 0.25, 0.25, 0.2434], ["Si", "2a", 0.75, 0.25, 0], ["Sb", "2c", 0.25, 0.25, 0.6083]], "relaxed_in": "r²SCAN", "starting_structure": "a calculated one from the Alexandria database"}, "values": {"unscreened_plasma_energy_of_free_electrons_eV": 4.34, "least_unscreened_plasma_energy_over_polarisations_eV": 2.55, "polarisation_of_plasmon_and_onset": "across c", "lowest_plasmon_eV": 17.55, "interband_onset_eV": null, "reflectance_percent": {"450 nm": 51, "550 nm": 50, "633 nm": 44, "650 nm": 44}, "permittivity_at_633_nm": {"ε1": 15, "ε2": 15}, "dip_in_reflectance": {"wavelength_nm": 670, "reflectance_percent": 44}, "interband_ε2": {"0.5 eV": 15, "0.75 eV": 12, "1 eV": 12, "1.25 eV": 14, "1.5 eV": 16, "2 eV": 15, "3 eV": 22, "5 eV": 17}, "colour_CIELAB": {"L*": 75, "a*": -3, "b*": -3, "C*": 4}, "sunlight_absorbed_by_an_opaque_piece_percent": 50, "daylight_through_a_10_nm_film_percent": 21, "width_of_hyperbolic_range_eV": 0.0, "absorption_of_a_small_sphere_in_water_um2_per_um3": {"400 to 700 nm": 8.7, "700 to 1350 nm": 5.8}, "mean_interband_ε2_from_800_to_2500_nm": 13}, "ground_state": {"method": "r²SCAN", "program": "dft", "energy_above_hull_meV_per_atom": 21, "magnetic_order": "none"}, "notes_on_the_results": {"notes": ["The free electrons' plasma energy is 4.34 eV (5.0 across c and 2.5 along c). The plasmon is given for light polarised across c, where the crystal conducts best. That polarisation's ε₁ first rises through zero at 1.08 eV, but with an ε₂ of 13 that is too damped to count as a plasmon. The lowest zero that is sharp, or has little loss, is the plasmon at 17.55 eV.", "Up to 8 eV, the mean ε₂ of the transitions between bands has a local peak of 23 at 2.8 eV. For light polarised across c, the ε₂ of the transitions between bands is already over 1 at 0.3 eV, the lowest energy that is looked at, so no onset is given. A clear window, in which it stays under 1 just above the plasmon, is looked for only where the plasmon lies under 5 eV.", "At 633 nm, depending on the polarisation, it reflects 42% across c and 49% along c, a contrast of 7 points.", "Between 0.5 and 5 eV, a small sphere of it in water absorbs with its most prominent peak at 1.05 eV, where its cross-section for each volume is 6.4 μm² per μm³ and ε is −1.4 + 13i for the polarisation that absorbs most. By 5 eV that cross-section has risen further, to 32. The sphere's plasmon needs ε₁ near −3.5 and a small ε₂.", "From 3.35 eV to 4.26 eV, ε₁ is negative for one polarisation and positive for another, and that is the widest of several such stretches. But to count as hyperbolic it has to be larger in size than ε₂ in both, and no such range is 0.05 eV wide. Within that stretch it comes nearest at 3.76 eV, where ε is 3.9 + 16i across c and −0.64 + 16i along c."]}, "run_times": {"this_property": ["r²SCAN single point with independent-particle optics (6 atoms, 486 k-points, 78 bands, k·p interpolation between the k-points): 49 s on 4 vCPUs (AMD EPYC)."]}}